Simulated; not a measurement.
{"film": "amorphous InGaZnO₄ of low density (5.24 g/cm³)", "defect": "one H in an oxygen vacancy", "method": "Plane-wave PAW DFT in VASP 6.6.1, with the potentials In_d, Ga_d_GW, Zn, O and H, at 450 eV, in a periodic amorphous cell of about 72 metal atoms, made self-consistent at the one k-point (¼, ¼, ¼). Each run begins with a rough one in PBEsol, which in a charged cell gives a BRMIX warning, as it starts from neutral atoms. Every run is a single point at a structure that r²SCAN relaxed in our DFT code, in a cell that a learned potential had quenched. A defect's structure is a minimum from a search about one site. It needn't be the lowest there, nor its charge the stable one. The cell has one defect for about 100 O, and a uniform background cancels any charge. Its O are matched to the perfect film's by the least movement, which also names any vacant site, and a distance from the defect is from the nearest of that site and its H. r²SCAN and LAK are meta-GGAs, and HSE06 is a screened hybrid. A shift is a core electron's binding energy, as XPS sees it, less its element's mean in the perfect cell. An initial-state shift has no hole, and is that of the depth of r²SCAN's 1s level, for the metals too. A shift with the hole comes from the cost in total energy of taking an electron from one atom's O 1s, In 3d, Ga 2p or Zn 2p shell and out of the cell, while the valence electrons relax, without spin, and the atoms and the other core electrons are held. That cost less the 1s level's depth is set against its mean over eight O, or two atoms of that metal, drawn at random from the perfect cell, and the difference is added to the initial-state shift. A defect's cell is aligned with the perfect one on the levels of the half of the atoms that lie furthest from the defect. The atoms described are any hydroxyl's O, the nearest metal to any H on metal and, where electrons are trapped, the nearby metal or pair of metals whose spheres gain most s electrons in r²SCAN. Beside an H, those must also match the metals that hold the electrons in our DFT code. If that leaves no O or no metal, the most changed one is added, which is that within 4 Å whose 1s level the defect moves most, up or down. In, Ga and Zn count as bonded to O within 2.65, 2.35 and 2.5 Å, and to H within 2.45, 2.2 and 2.25, and H to O within 1.3.", "film's_making": "The film is modelled by 8 cubic, periodic and stoichiometric cells of 168 atoms, with no surface and no hydrogen of their own. A learned potential cooled each from a melt, at 10 K/ps from 1,900 to 700 K, in a swollen box that it then released, which left it less dense, with wider voids. r²SCAN relaxed the cells to zero pressure, though a cube keeps a shear stress of about 1 GPa, and aged them: it put a vacancy (neutral, and +2) or a proton at each O, or a hydride beside each metal atom, relaxed, undid that and relaxed again, and kept any form that was over 0.04 eV lower with no O–O or metal–metal bond. A wider search can still find lower ones. A sputtered or ALD film isn't made so, and its structure may differ.", "known_errors": "An initial-state shift can have the wrong sign beside a defect: in our first 450 or so defects, r²SCAN's hole added 0.4 to 1.0 eV at a hydroxyl, and took 0.3 to 1.0 eV from a metal with trapped electrons, 0.2 ± 0.1 from a hydride's metal and 0.1 ± 0.2 from an O beside a vacancy. Beside a charged defect that was alone, with no free carriers, the shifts would be roughly 0.2 eV higher for each positive charge and lower for each negative one, which can be 100% of them, and that isn't added. The few drawn atoms leave the zero of the shifts with a hole unsure by about 0.04 eV, or 8% of a shift of 0.5 eV. In five defects' cells, a cutoff of 600 eV or four k-points moved r²SCAN's shifts by at most 0.01 eV, or 2% of their mean size. Between gases, such shifts were within about 5% of those of PySCF with all electrons, though each metal had only two or three gases. No larger cell was tried, and no second code has repeated a film.", "lab_check": "Against hydroxyls' measured O 1s shifts in eight crystalline hydroxides and oxyhydroxides, r²SCAN's were 14% (0.16 eV) off on average, mostly too small, which passes our bar of 25%. LAK's and HSE06's were 12% off. In amorphous InGaZnO₄, ZnGa₂O₄ and ZnAl₂O₄, seven separations of O 1s from a metal's line, less the same in that metal's own oxide, were 92% (0.23 eV) off in r²SCAN, which misses that bar, though the sources themselves scatter by 0.1 to 0.3 eV. The shifts of metal–metal bonds in GaSe and InSe had the right sign and were 33% too small, but are too few for a test. No shift at a vacancy or a hydride was checked.", "series": "XPS shifts: single H atoms in oxygen vacancies in amorphous InGaZnO₄ of low density (5.24 g/cm³)", "cell": {"name": "cell 4, site 93", "atoms_with_no_defect": "In24 Ga24 Zn24 O96", "side_Å": 13.5, "film's_density_g/cm³": 5.24}, "charge": "−1", "hydrogen_is": "H on metal", "metals_about_the_vacant_site_in_the_perfect_film": "Ga2Zn", "atoms_within_4_Å_of_the_defect_or_described_below,_by_their_numbers_in_this_cell,_xyz_in_Å": "the vacant site: 0.29 0.55 0.69; H 167: 0.00 0.00 0.00; Ga 26: -0.30 -1.34 0.71; Ga 38: 2.34 1.30 0.91; In 19: 0.59 2.17 2.69; Zn 48: -1.68 2.10 -0.04; O 97: 2.29 1.09 -0.97; O 124: -2.68 0.41 0.17; O 73: -1.41 -2.31 -0.59; O 137: -0.63 1.94 -1.93; O 116: 1.18 -2.36 1.04; O 115: -1.27 -1.23 2.29; Ga 28: 1.16 2.12 -2.04; O 128: -1.21 3.17 1.64; Ga 39: -2.88 -1.06 -0.92; O 99: 2.13 3.14 1.15; Zn 53: 2.81 -1.51 1.09; O 114: 3.75 0.13 1.29; Zn 68: -3.04 -0.25 1.93; O 150: -0.60 1.63 4.41", "about_this_form": ["A wider search in r²SCAN has since found a lower form at this site and charge.", "In r²SCAN this form's highest filled level lies over the conduction edge or within 0.3 eV of it, so in a larger cell the band may take its electrons.", "The perfect film here is a lower form of the cell, to which the search for this defect led, though the drawn atoms are the first form's.", "Its H is bonded as at charge +1, and metals nearby trap the two further electrons. Except in Ga-rich films with no In, such forms nearly always lie over their site's form at +1 in HSE06, even with the Fermi level at the conduction edge."], "atoms": [{"line": "O 1s of atom 99", "is": "the most changed O within 4 Å", "neighbours_(and_how_many_O_each_metal_has)": "Ga at 1.81 Å (4 O), Ga at 1.86 Å (3 O), In at 2.39 Å (4 O)", "from_the_defect_Å": 3.21, "in_the_perfect_film": "Ga at 1.86 Å (4 O), Ga at 1.88 Å (4 O), In at 2.18 Å (5 O)", "moved_from_there_Å": 0.4, "initial-state_shift_in_r²SCAN_eV": -0.56, "of_which_the_change_from_the_perfect_film_eV": -0.99, "shift_with_the_hole_eV": {"r²SCAN": -0.77, "LAK": -0.78, "HSE06": -0.83}}, {"line": "Ga 2p of atom 26", "is": "the nearest metal to an H on metal", "neighbours": "O at 1.83, 1.86 and 1.96 Å; H at 1.55 Å; nearest metal Ga at 3.06 Å", "from_the_defect_Å": 1.55, "in_the_perfect_film": "O at 1.83, 1.83, 1.86 and 1.93 Å; nearest metal Zn at 3.13 Å", "moved_from_there_Å": 0.2, "initial-state_shift_in_r²SCAN_eV": -0.17, "of_which_the_change_from_the_perfect_film_eV": 0.01, "shift_with_the_hole_eV": {"r²SCAN": -0.36, "LAK": -0.36, "HSE06": -0.41}}, {"line": "In 3d of atom 19", "is": "a metal with a share of the trapped electrons", "neighbours": "O at 2.16, 2.17, 2.32 and 2.39 Å; nearest metal Ga at 2.64 Å", "from_the_defect_Å": 2.59, "in_the_perfect_film": "O at 2.06, 2.12, 2.18, 2.23 and 2.35 Å; nearest metal Zn at 3.11 Å", "moved_from_there_Å": 0.96, "s_electrons_gained_in_r²SCAN": 0.15, "initial-state_shift_in_r²SCAN_eV": 0.22, "of_which_the_change_from_the_perfect_film_eV": -0.45, "shift_with_the_hole_eV": {"r²SCAN": -0.35, "LAK": -0.34, "HSE06": -0.41}}, {"line": "Ga 2p of atom 38", "is": "a metal with a share of the trapped electrons", "neighbours": "O at 1.86, 1.88 and 1.90 Å; nearest metal In at 2.64 Å", "from_the_defect_Å": 2.19, "in_the_perfect_film": "O at 1.85, 1.85, 1.86 and 1.86 Å; nearest metal Zn at 2.87 Å", "moved_from_there_Å": 0.45, "s_electrons_gained_in_r²SCAN": 0.09, "initial-state_shift_in_r²SCAN_eV": 0.19, "of_which_the_change_from_the_perfect_film_eV": -0.03, "shift_with_the_hole_eV": {"r²SCAN": -0.47, "LAK": -0.52, "HSE06": -0.5}}], "other_atoms_within_4_Å": {"columns": "the atom (and its neighbours), its distance from the defect in Å, its initial-state shift in r²SCAN, and the change in that from the perfect film, in eV", "rows": ["Zn 48 (4 O, was 5 O) 2.61 0.39 0.19", "O 97 (InGa2) 2.66 0.24 -0.04", "O 124 (GaZn2) 2.72 0.01 0.16", "O 73 (In2Ga2) 2.77 0.44 0.14", "O 137 (Ga2Zn) 2.81 0.26 0.01", "O 116 (GaZn2) 2.84 -0.17 -0.08", "O 115 (Ga2Zn) 2.85 -0.18 0.17", "Ga 28 (4 O) 3.16 0.06 -0.03", "O 128 (InZn3) 3.17 0.38 -0.14", "Ga 39 (4 O) 3.21 0.03 0.20", "Zn 53 (3 O) 3.28 0.74 0.04", "O 114 (InGaZn) 3.54 0.28 -0.29", "Zn 68 (4 O) 3.61 0.20 0.11", "O 150 (InGaZn) 3.97 -0.11 -0.09"]}, "initial-state_shifts_in_r²SCAN_of_the_cell's_95_O": {"mean_change_from_the_perfect_film_of_the_10_within_4_Å_eV": -0.12, "greatest_eV": {"here": 0.7, "at_the_same_sites_in_the_perfect_film": 0.76}, "number_over_+0.8_eV": {"here": 0, "at_the_same_sites_in_the_perfect_film": 0}}, "rough_addition_to_the_shifts_beside_the_defect_if_it_were_alone,_with_no_background_or_free_carriers,_as_a_point_charge_in_the_film's_calculated_static_permittivity_eV": -0.25, "mean_seconds_for_one_hole_on_16_vCPUs,_with_the_last_two_starting_from_r²SCAN's_orbitals": {"the start in PBEsol": 308, "r²SCAN": 556, "LAK": 619, "HSE06": 2682}, "run_times": ["r²SCAN ground state, with core levels and field gradients, in VASP, 2 runs (168 atoms): 601 to 714 s each on 16 vCPUs (Intel Xeon).", "single points with a core hole in r²SCAN, then LAK, then HSE06, in VASP, 4 runs (168 atoms): 3,301 to 4,890 s each on 16 vCPUs (AMD EPYC, Intel Xeon).", "LAK ground state, with core levels and field gradients, in VASP (168 atoms): 801 s on 16 vCPUs (Intel Xeon).", "HSE06 ground state, with core levels and field gradients, in VASP (168 atoms): 3,862 s on 16 vCPUs (AMD EPYC)."]}